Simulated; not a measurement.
{"formula": "LiZnN", "space_group": "F-43m", "property": "surface energy and band edges", "of": {"face": "(1 1 1)", "terminations": ["Zn, with N at 0.70 Å beneath it as cut", "Li, with N at 0.70 Å beneath it as cut"]}, "method": {"name": "r²SCAN on a slab", "program": "dft"}, "notes": ["The cut breaks 9.8 Li–N (2.11 Å) and 9.8 Zn–N (2.11 Å) bonds per nm², for the two new faces together.", "The slab's two sides differ, so its energy and stress are their means, and any pair of numbers is in the order of the terminations.", "The slab is bare and stoichiometric. A learned potential (PET-OMat) chose its cut."], "caution": "Some of these results are doubtful; see the notes after them.", "values": {"mean_surface_energy_J_per_m2": null, "ionisation_energy_eV": null, "electron_affinity_eV": null}, "structure": {"cell": {"a": 4.863}, "sites": [["Li", "4a", 0, 0, 0], ["Zn", "4b", 0.5, 0.5, 0.5], ["N", "4c", 0.25, 0.25, 0.25]], "relaxed_in": "r²SCAN", "starting_structure": "a measured one from the Crystallography Open Database", "slab": {"atoms": 24, "thickness_A": 22.5, "surface_cell": {"a": 3.44, "b": 3.44, "gamma": 120.0}}}, "ground_state": {"method": "r²SCAN", "program": "dft", "energy_above_hull_meV_per_atom": 0, "magnetic_order": "none"}, "notes_on_the_results": {"notes": ["As cut, the slab seems to have an electric field inside, from a polar cut or from charge that passes between its sides, and it wasn't relaxed. Another termination of this face needn't have one. Such a field tilts a slab's levels, and makes its energy depend on its thickness. So its figures are unreliable, and none is given as a value.", "The remaining notes are on the crystal's structure and ground state.", "Learned potentials relaxed some other structures of this formula and put them higher, and DFT didn't calculate them, so one may still be lower.", "At its size, the gap in r²SCAN is typically 20 to 40% too narrow, by our tests, and can be under half the real one."], "on_the_method": {"known_error": "None applies, since it gives no value."}}, "run_times": {"this_property": ["The learned potential PET-OMat, first guess at the structure, which DFT may not use (3 atoms): 8 s on 4 vCPUs (Intel Xeon).", "The learned potential PET-OMat, screening and relaxations of candidate slabs, 5 runs (at most 128 atoms): from 35 s (1 face) to 3.1 min (7 faces) on 16 vCPUs (AMD EPYC), summing to 7.5 min.", "r²SCAN single point, 11 runs: from 6 s (3 atoms, 324 k-points) to 2.9 min (3 atoms, 11,520 k-points) on 4 vCPUs (Intel Xeon), summing to 5.8 min.", "r²SCAN single point, 19 runs: from 7 s (30 atoms, 36 k-points, cell with vacuum) to 2.9 min (42 atoms, 256 k-points, cell with vacuum) on 16 vCPUs, summing to 16 min.", "r²SCAN relaxation in a fixed cell (27 atoms, 20 k-points, cell with vacuum, 6 steps): 22 s on 4 vCPUs (Intel Xeon 6975P-C).", "r²SCAN relaxation in a fixed cell, 7 runs (cell with vacuum): from 9 s (36 atoms, 35 k-points, 3 steps) to 2.7 min (84 atoms, 42 k-points, 9 steps) on 16 vCPUs (AMD EPYC), summing to 5.7 min.", "r²SCAN single point with band energies (36 atoms, 54 k-points, bands at 37 k-points, cell with vacuum): 25 s on 16 vCPUs (AMD EPYC).", "r²SCAN single point with band energies, 2 runs (3 atoms, bands at 1 k-point): 5 s (8×8×8 k-mesh) and 5 s (6×6×6 k-mesh) on 4 vCPUs (Intel Xeon).", "HSE06 single point (3 atoms, 8×8×8 k-mesh): 5 s on 16 vCPUs (Intel Xeon).", "HSE06 single point, 3 runs (cell with vacuum): from 30 s (27 atoms, 20 k-points) to 96 s (60 atoms, 12 k-points) on 16 vCPUs (AMD EPYC), summing to 3.0 min.", "Together these used 9.0 vCPU-hours.", "These runs were for 6 cuts of its faces together."]}}